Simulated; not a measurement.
{"formula": "B2O3", "space_group": "P3_121", "property": "vacancy", "of": {"defect": "O vacancy", "site": ["O", "3a", 0.8398, 0, "1/3"], "charge": 0}, "method": {"name": "r²SCAN supercell, relaxed in a fixed cell", "program": "dft", "known_error": "In 25 pure metals the vacancy's energy was 0.3 eV from the measured one on average and up to 1.1 eV off, and O's in twelve oxides 0.8 eV and up to 1.9; no alloy or metallic compound was checked, and of magnetic compounds only two oxides, whose O vacancies were 0.3 and 0.9 eV too high."}, "notes": ["It is in a supercell of 135 atoms that repeats every 11.3 Å.", "In the compound the chemical potential of O is at most its element's, and wherever it is lower, the vacancy costs less by as much.", "Only the neutral defect was calculated, though in a crystal with a gap a charged one may cost less.", "An element's sites are numbered in the order in which the structure lists them.", "The remaining notes are on the crystal's structure and ground state.", "The gap in r²SCAN is typically 20 to 30% too narrow, by our tests."], "values": {"formation_energy_with_its_atom_put_in_its_element_eV": 5.91, "the_same_with_no_atom_moved_eV": 7.42, "element_as": "O₂ molecules", "change_of_net_moment_muB": 0.0}, "structure": {"cell": {"a": 4.346, "c": 8.398}, "sites": [["B", "6c", 0.1682, 0.3977, 0.8914], ["O", "3a", 0.8398, 0, "1/3"], ["O", "6c", 0.1431, 0.5454, 0.462]], "relaxed_in": "r²SCAN", "starting_structure": "a measured one from the Crystallography Open Database"}, "ground_state": {"method": "r²SCAN", "program": "dft", "energy_above_hull_meV_per_atom": 0, "magnetic_order": "none"}, "notes_on_the_results": {"notes": ["Of the sites that DFT relaxed, the cheapest is O1.", "Relaxing moves the nearest atoms: 2 B by 0.27 Å inwards. The distances that shorten by 0.4 Å or more, to under 3.6 Å, are 1 B–B from 2.51 to 1.81 Å, 2 B–O from 3.16 to 2.69 Å and 2 B–O from 3.59 to 2.92 Å.", "The crystal's gap in r²SCAN is 7.35 eV, and the vacancy leaves 2.0 electrons in it, about 1.0 eV above the valence band, and 2.0 empty states in it, about 7.0 eV above the valence band. Further empty levels lie down to about 0.3 eV under the conduction band.", "A learned potential (PET-OMat) gave DFT its first guesses, and found no other low minimum by pushing the atoms around this vacancy. From the undistorted crystal, DFT reached the same energy. Also relaxed: O2, 0.29 eV higher (its largest move is O's 0.50 Å, its shortest new contact is B–B at 1.84 Å and its highest filled level lies about 1.0 eV above the valence band)."]}, "run_times": {"this_property": ["The learned potential PET-OMat, relaxations of a supercell with a vacancy (134 atoms, 2 defect positions): 1.8 min on 16 vCPUs (Intel Xeon).", "r²SCAN relaxation in a fixed cell, 5 runs (9 k-points): from 35 s (135 atoms, 6 steps) to 52 s (134 atoms, 8 steps) on 16 vCPUs (AMD EPYC), summing to 3.5 min.", "r²SCAN single point, 11 runs (134 atoms): from 19 s (9 k-points) to 50 s (3×3×3 k-mesh) on 16 vCPUs (AMD EPYC), summing to 7.5 min.", "r²SCAN single point (15 atoms, 243 k-points): 9 s on 4 vCPUs (AMD EPYC).", "r²SCAN single point (15 atoms, 81 k-points): 7 s on 4 vCPUs (Intel Xeon Platinum 8259CL).", "Together these used 3.4 vCPU-hours.", "Its runs, timed or not, include those on the perfect crystal, but not any shared ones behind its element's energy."]}}